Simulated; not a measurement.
{"formula": "Tl4InBr7", "space_group": "C2/m", "property": "Bader charges", "method": {"name": "r²SCAN+rVV10, with Bader's analysis of the density", "program": "our DFT code", "known_error": "In our tests on over 100 crystals, our DFT code's and VASP's mean charges of an element differed by 0.01 e in the median, and by about 0.3 e at most, in perchlorates, where our DFT code's match a calculation with all the electrons."}, "notes": ["Sites are numbered by element in the order of the structure's list, and are given only where an element's atoms differ by 0.05 e or more.", "A Bader charge is not an oxidation state: in a salt it's usually smaller, and in an alloy it also counts how the atoms share the space.", "Our own script averages the atoms' charges, and gives any maximum of the density on a bond between two like atoms of a non-metal or metalloid to those atoms.", "The values leave out spin–orbit coupling.", "The remaining notes are on the crystal's structure and ground state.", "Without spin–orbit coupling, the gap in r²SCAN+rVV10 of a halide of Tl or Pb is typically about 10% too narrow."], "caution": "The crystal's structure or ground state is in some doubt; see the notes after the results.", "values": {"mean_charges_e": {"Tl": 0.71, "In": 1.51, "Br": -0.62}, "charges_of_unlike_sites_e": {"Br1": -0.64, "Br2": -0.59, "Br3": -0.6, "Br4": -0.65}, "mean_basin_volumes_Å3": {"Tl": 33.4, "In": 14.9, "Br": 35.8}}, "structure": {"cell": {"a": 15.652, "b": 5.52, "c": 10.917, "beta": 119.58}, "sites": [["Tl", "4i", 0.273, 0, 0.6814], ["Tl", "4i", 0.4295, 0, 0.2452], ["In", "2a", 0, 0, 0], ["Br", "2b", 0, 0.5, 0], ["Br", "4i", 0.068, 0, 0.2749], ["Br", "4i", 0.1785, 0, 1.0361], ["Br", "4i", 0.3548, 0, 0.4665]], "relaxed_in": "r²SCAN+rVV10", "starting_structure": "a calculated one from the Alexandria database"}, "ground_state": {"method": "r²SCAN+rVV10", "program": "our DFT code", "energy_above_hull_meV_per_atom": 55, "magnetic_order": "none"}, "notes_on_the_results": {"notes": ["The basins leave out 3% of the cell, where the density is under 0.001 electrons per bohr³.", "The remaining notes are on the crystal's structure and ground state.", "The crystal's relaxation moved far from the starting structure."]}, "run_times": {"this_property": ["Our DFT code, r²SCAN+rVV10 single point with Bader charges (12 atoms, 108 k-points): 14 s on 16 vCPUs (Intel Xeon)."]}}